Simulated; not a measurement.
{"step": "Al(CH3)* + H* → Al* + CH4*", "face": "D0₂₃-ZrAl₃(110)", "about": "Part of a network of reactions for the thermal atomic layer deposition of ZrAl3 on itself. The slab was cut from the crystal at rev-vdW-DF2's lattice (a = 4.007, c = 17.296 Å), and is 8.6 Å thick, with its lowest 57% of atoms held and Al outermost. In rev-vdW-DF2 it had the lowest surface energy of 26 endings of 5 low-index faces that aren't polar, each in its smallest cell, at chemical potentials midway between those of the film's equilibria with its two neighbouring solids. In rev-vdW-DF2's tests of this slab with Cl, CO and an adatom, a finer k-mesh than the energies' moved an energy of adsorption by up to 0.03 eV (1.9%), a wider cell (where the site was the same) by 0.01 eV (0.7%), and more held layers by 0.05 eV (3.6%), where the percentages are of those energies' mean size. The film is taken to be this form of the crystal, though it may grow in another, or be amorphous.", "method": "Plane-wave PAW DFT in our DFT code. rev-vdW-DF2 made the structures and vibrations, from starts that learned potentials proposed, and r²SCAN+rVV10, optB88-vdW and RPBE are single points on those structures. optB88-vdW is close kin to rev-vdW-DF2, so their agreement shows little, and RPBE has no dispersion, so it binds large fragments too weakly. A star marks what is adsorbed. Each fragment is alone in its cell on a clean face, where a film that grows is crowded and rough. Energies are electronic, with no zero-point energy unless they say so. The slab is Al66Zr18, with its lowest 48 atoms held, in a cell of 1.47 nm² by 25 Å, with a dipole correction. Its k-mesh is 2×2 shifted for structures and 3×3 shifted for energies, which are extrapolated from a Gaussian smearing of 0.2 eV. Each energy had a search for lower electronic states. rev-vdW-DF2's also tested for a magnet, and the other methods have spin only where it found one. Wavenumbers are with the slab held still, so by the reduced mass the stretch of a bond to one of its atoms is too low, by up to about half where that atom is much the lighter. Reactants and products are each at their lowest found, and apart, from runs that aren't among those timed here. Atoms count as bonded within 1.22 times the sum of their covalent radii plus 0.1 Å, and hollows of different stacking aren't told apart.", "search": "The learned potential PET-MAD began 18 scans and 40 guesses with the bonds half made, and refined the lowest, which it also tried at 24 other places. Another learned potential climbed from 32 copies of the lowest tops. DFT tried 4 of the lowest paths, and a lower one may exist. Moves between sites and conformers are taken to be faster than the step. One calculator jumped between all these structures, which is the likely cause of any warning on its trajectory's energy.", "known_errors": ["Against 15 barriers of small molecules on Ru, Rh, Ir and NiAl, derived from measurements (three are those of functionals that match molecular beams, one of them RPBE), the mean absolute error was 0.41 eV (46% of the mean size) in rev-vdW-DF2, 0.50 (55%) in r²SCAN+rVV10, 0.35 (39%) in optB88-vdW and 0.16 (18%) in RPBE. On average rev-vdW-DF2 put the 7 from the gas 0.56 eV (77%) too low, the 5 splittings on the surface 0.29 eV (31%) too low and the 3 recombinations 0.28 eV (22%) too high. In rev-vdW-DF2, 29 differences between them of over 0.2 eV (0.87 on average) were 58% off, and 86% had the right sign. So rev-vdW-DF2 missed our pass mark (0.2 eV and 25%, with differences under 50% off and 85% right in sign). RPBE met it. Trends between faces are barely tested. No measured case had a halogen, a precursor or a large ligand, or was on Mo or a silicide.", "In all 26 whole reactions that were checked against tabulated enthalpies (of metal halides, carbonyls and RuO₄), all four methods put the way from the gaseous precursor to the film too far uphill, by a mean 1.6 to 1.9 eV a molecule (47% to 57% of the mean size). Their spread doesn't show this error, and how it's shared among the steps is unknown.", "A random 162 steps were searched again on PET-MAD alone, about three times as hard and from another seed. In rev-vdW-DF2 its top was over 0.1 eV lower (about 14% of a typical barrier) in 24, and that much higher in 11. Only 10 of the lower ones were converged saddles that lead to the products, and those were at most 0.5 eV lower.", "As a test of the program alone, VASP made r²SCAN+rVV10 single points on the same structures for 1099 steps of smaller fragments without spin. Its barriers differed from our DFT code's by a mean 0.004 eV (0.6% of their mean size), and by at most 0.03."], "outcome": "The top is a saddle that was converged on DFT's forces, with a negative curvature along its mode. DFT relaxations from its two sides gave the structures before and after it. Those could stop at 0.05 eV/Å, so either may be a shelf and no true minimum.", "top_above_the_reactants_eV": {"rev-vdW-DF2": 1.88, "r²SCAN+rVV10": 2.04, "optB88-vdW": 1.95, "RPBE": 1.92, "range": "0.16 eV, 8% of their mean size (0.16 eV without RPBE)"}, "reaction_energy_eV": {"rev-vdW-DF2": 0.01, "r²SCAN+rVV10": 0.12, "optB88-vdW": 0.01, "RPBE": -0.13, "range": "0.25 eV, of values near zero (0.11 eV without RPBE)", "signs": "differ, but only by RPBE's"}, "rates": {"about": "By transition-state theory, at kT/h over the highest in free energy of the top and the two sides, with no tunnelling, diffusion or count of equivalent paths. Where two fragments meet, a constant is per site, and is to be multiplied by both coverages. The adsorbate's atoms vibrate harmonically on a rigid slab, with imaginary modes and those under 50 cm⁻¹ raised to that, which understates the entropy of what is loosely bound.", "°C": [200, 300, 400], "forward": {"rev-vdW-DF2_zero_point_change_to_the_top_eV": -0.02, "rev-vdW-DF2_prefactor_over_the_top_at_300_°C_per_s": "7.0e+12", "log10_rate_constant_per_s": {"rev-vdW-DF2": [-7.0, -3.5, -1.0], "r²SCAN+rVV10": [-8.6, -4.8, -2.2], "optB88-vdW": [-7.7, -4.1, -1.5], "RPBE": [-7.4, -3.8, -1.3], "range": [1.6, 1.3, 1.2], "range_without_RPBE": [1.6, 1.3, 1.2]}}, "backward": {"rev-vdW-DF2_zero_point_change_to_the_top_eV": -0.14, "rev-vdW-DF2_prefactor_over_the_top_at_300_°C_per_s": "5.4e+10", "log10_rate_constant_per_s": {"rev-vdW-DF2": [-7.7, -4.5, -2.2], "r²SCAN+rVV10": [-8.2, -4.9, -2.6], "optB88-vdW": [-8.5, -5.1, -2.8], "RPBE": [-9.5, -6.0, -3.5], "range": [1.8, 1.5, 1.3], "range_without_RPBE": [0.8, 0.6, 0.6]}}}, "in_rev-vdW-DF2": {"apart": {"Al(CH3)*": "Al to 5 Al", "H*": "H to 2 Al", "Al*": "Al to 5 Al", "CH4*": "no bond to the slab"}, "along_the_path": {"before": {"eV_against_the_top_on_the_structures_mesh": -1.93, "parting_Al1–C2_Å": 1.97, "forming_C2–H6_Å": 2.92, "bonded": "Al to 3 Al and 1 Zr; H to 1 Al"}, "top": {"eV_against_the_top_on_the_structures_mesh": 0.0, "parting_Al1–C2_Å": 2.18, "forming_C2–H6_Å": 1.45, "bonded": "Al to 3 Al and 1 Zr"}, "after": {"eV_against_the_top_on_the_structures_mesh": -1.84, "parting_Al1–C2_Å": 4.8, "forming_C2–H6_Å": 1.1, "bonded": "Al to 5 Al"}}, "at_the_top": {"bonds_to_the_slab_Å": {"Al1–Al(s)": [2.63, 2.65, 3.04], "Al1–Zr(s)": [2.71]}, "own_bonds_Å": {"Al1–C2": 2.18, "C2–H3": 1.1, "C2–H4": 1.1, "C2–H5": 1.1, "Al1–H6": 1.78}, "bader_charge_e": -0.34, "bader_charges_e": {"Al1": 0.27, "C2": -0.47, "H3": 0.04, "H4": 0.06, "H5": 0.04, "H6": -0.29}, "work_function_eV": {"clean": 4.21, "with_it": 3.76}, "d_band_centre_of_the_bonded_atoms_when_clean_eV": 1.24, "largest_move_of_a_slab_atom_Å": 0.21, "wavenumbers_cm-1": "1342i 45 86 98 120 205 216 413 445 791 878 1123 1319 1394 1518 2915 2989 3050", "structure_Å": "Al1 0.00 0.00 1.06; C2 -0.85 -0.35 3.04; H3 -0.92 -1.45 3.04; H4 -1.69 0.06 3.61; H5 0.07 -0.01 3.55; H6 -1.53 0.27 1.93; Zr(s) 0.53 0.74 -1.49; Al(s) -1.48 -1.30 -1.26; Al(s) -2.10 1.27 0.12; Al(s) 1.19 -1.97 -0.25"}}, "run_times": ["a search for a fragment's poses with the learned potential PET-MAD (89 atoms): 274 s on 16 vCPUs (Intel Xeon).", "a search for a step's saddles with the learned potential PET-MAD (90 atoms): 2,483 s on 16 vCPUs (AMD EPYC).", "rev-vdW-DF2 search for a saddle and its ends in our DFT code, with the learned potential PET-MAD choosing the steps, 2 runs (90 atoms): 659 to 3,782 s each on 16 vCPUs (Intel Xeon).", "rev-vdW-DF2 relaxation of a slab in our DFT code (84 atoms): 34 s on 16 vCPUs (Intel Xeon).", "rev-vdW-DF2 single point on a slab in our DFT code, with a search for lower electronic states, 3 runs (84 to 90 atoms): 63 to 444 s each on 16 vCPUs (AMD EPYC, Intel Xeon).", "r²SCAN+rVV10 single point on a slab in our DFT code, with a search for lower electronic states, 2 runs (84 to 90 atoms): 99 to 107 s each on 16 vCPUs (AMD EPYC).", "optB88-vdW single point on a slab in our DFT code, with a search for lower electronic states, 2 runs (84 to 90 atoms): 47 to 56 s each on 16 vCPUs (AMD EPYC).", "RPBE single point on a slab in our DFT code, with a search for lower electronic states, 2 runs (84 to 90 atoms): 31 to 33 s each on 16 vCPUs (AMD EPYC).", "searches for saddles and their ends with a learned potential, and not DFT (90 atoms): 28 s on one shared H100.", "rev-vdW-DF2 force constants of an adsorbate by finite differences in our DFT code (90 atoms): 802 s on 16 vCPUs (Intel Xeon)."]}